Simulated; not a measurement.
{"formula": "Eu2YbWO6", "space_group": "C2/m", "property": "magnetic ordering temperature, exchange couplings and magnons", "method": {"name": "r²SCAN+U (U = 5.4 eV on Eu and 3 eV on W) linear response, with a classical Monte Carlo", "program": "The DFT code and UppASD 6.0.2", "known_error": "In our tests on seven compounds of Eu that r²SCAN makes ferromagnetic metals, its model ordered at 0.6 to 4.4 times the measured temperature, and found a lower order than ferromagnetism in the six that are really antiferromagnets."}, "notes": ["The spins are turned slightly, with all the electrons free to relax, and the energy is mapped on E = −Σ J e·e over pairs of unit vectors, so a positive J favours parallel spins.", "The response is on a k-mesh of 729 points, with 112 empty bands and a smearing of 0.1 eV.", "The Curie–Weiss temperature is much rougher than an ordering temperature, and can have the wrong sign where couplings compete.", "The remaining notes are on the crystal's structure and ground state.", "r²SCAN can make the volume of a compound of divalent Eu 5% too small. r²SCAN binds trivalent Yb too weakly, by about 0.6 eV for each Yb atom beyond its usual error, and divalent YbCl₂ by 0.4, in our tests against measurement. It also puts Yb's filled 4f levels too high, which narrows the gap of a compound of divalent Yb or closes it.", "The magnetic orders were compared without spin–orbit coupling, which is strong on W, and can change which is lowest.", "r²SCAN+U can choose the wrong magnetic order, or give one to a crystal that really has none."], "caution": "Some of these results are doubtful; see the notes after them.", "structure": {"cell": {"a": 9.912, "b": 5.795, "c": 5.849, "beta": 125.43}, "sites": [["Eu", "4i", 0.247, 0, 0.7243], ["Yb", "2a", 0, 0, 0], ["W", "2d", 0, 0.5, 0.5], ["O", "4i", 0.2733, 0, 0.1715], ["O", "8j", 0.0607, 0.2604, 0.3247]], "relaxed_in": "r²SCAN+U (U = 3 eV on W)", "starting_structure": "a calculated one from the Open Quantum Materials Database"}, "values": {"curie_temperature_K": null}, "ground_state": {"method": "r²SCAN+U", "program": "dft", "energy_above_hull_meV_per_atom": 3, "magnetic_order": "ferrimagnetic"}, "notes_on_the_results": {"notes": ["Because of the f moments of Yb, none of the figures below is given as a value.", "An oxide or a halide without a gap is often a false metal, whose couplings can be far from the real crystal's.", "In this calculation it is a metal. Its spins are Eu 6.99 μB, with what they induce around them. The moments on Yb (0.68 μB) and W (0.37 μB) count as induced, and not as spins. Spin–orbit coupling is left out, and the functional describes the f moments of Yb badly, so what follows may be far from the truth.", "The chief couplings in meV, each with the first atom's number of such neighbours: Eu–Eu +0.33 (2 at 3.93 Å), +0.84 (1 at 4.00 Å), +0.67 (1 at 4.10 Å), +0.23 (1 at 4.31 Å), +0.14 (1 at 4.31 Å), +0.31 (4 at 5.74 Å), +0.22 to +0.34 (6 at 5.79 Å). They are chosen by strength, number and nearness, and the strongest left out is Eu–Eu +0.24 (1 at 7.04 Å), +0.17 (1 at 7.04 Å).", "All of one atom's couplings add up to: Eu +8.33 meV. The model fades them out between 7 and 14 Å, and each sum is of the faded ones, though the chief couplings are given whole. Couplings that aren't listed change these sums markedly.", "In the model this order is stable against every small turn, so no spiral, canting or other order lies lower.", "In a classical Monte Carlo (UppASD) it orders at 29 K, against 32 K in mean field. The Curie–Weiss temperature is +32 K.", "Magnons, by UppASD's linear spin-wave theory without anisotropy: their band is 3.0 meV wide, and the stiffness D of ħω = Dq² is 15 meV Å², the geometric mean of three principal values that run from 12 to 21. That is an exchange stiffness A of 0.63 pJ/m. The higher magnons would be broadened by the electrons' spin flips.", "The remaining notes are on the crystal's structure and ground state.", "The crystal's relaxation began in space group P-1 with 10 atoms in the primitive cell, and ended within 0.03 Å of the higher symmetry of space group C2/m.", "The lowest calculated mixture of competing phases rests on the fitted energy of W, with which that metal's compounds are usually off by 0.1 eV for each of its atoms, and seldom by over 0.3. Alloys and other metal-rich compounds of W are left out in r²SCAN+U, and one of them might lower the mixture.", "r²SCAN puts europium's filled 4f states too high, which often closes a gap, and then makes its magnetic order unreliable. In that functional the crystal's electrons nearly fill whole bands, so the real one may well be a semiconductor.", "Spin–orbit coupling takes the ground state's density of states at the Fermi level from 1.05 to 1.41 per eV per atom. So large a change may come from a sharp peak, and is then unreliable."]}, "run_times": {"this_property": ["r²SCAN+U single point (10 atoms, 5×5×5 k-mesh, spin-polarised, light settings): 3.8 min on 16 vCPUs (Intel Xeon).", "r²SCAN+U single point with exchange couplings, with its SCF unconverged, 2 runs (10 atoms, 9×9×9 k-mesh, spin-polarised): 9.4 to 18 min each on 16 vCPUs (Intel Xeon).", "r²SCAN+U single point with exchange couplings (10 atoms, 9×9×9 k-mesh, spin-polarised): 69 min on 32 vCPUs (Intel Xeon).", "UppASD, classical Heisenberg Monte Carlo temperature scan with the model's ground state and spin waves (2 spins and 170 couplings per cell, supercells of some thousands of spins): 20 s on 16 vCPUs (AMD EPYC).", "Together these used 45 vCPU-hours."]}}